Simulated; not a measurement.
{"formula": "Co3InGe2", "space_group": "P6/mmm", "property": "optical response and colour of a metal", "method": {"name": "r²SCAN", "program": "dft", "known_error": "In our tests on 21 metals, its reflectance near 633 nm missed the measured one by 4 percentage points in the median, but by 19 to 28 in copper, TiN and AuAl₂, and in an earlier test by 38 in VN."}, "notes": ["The spectrum is that of independent particles, without local fields or spin–orbit coupling. The free electrons' damping isn't calculated, but taken as 0.1 eV. The transitions between bands are smeared by 0.1 eV, and their lifetimes, which would smooth peaks and dips, are left out.", "A reflectance is a flat surface's at normal incidence, and the colour is that of its mirror reflection in daylight. They and ε are means over polarisations. The film is free-standing and has that mean ε, and the sunlight is AM1.5G. The sphere is far smaller than the wavelength, and a value for a range is a mean over photon energy.", "These are the figures of the magnetic order that is given, and can change much with that order. The plasma energy and colour can be far off if the moments are false. Its magnetic order, with its orbitals, has less symmetry than the structure, and so adds to any difference between polarisations. Domains, or warmth, would average that part out.", "The lowest plasmon is taken as the first energy at which ε₁ rises through zero with an ε₂ under 2, or under 5 if that zero is sharp. The strongest peak of energy loss can lie far higher. Over 8 eV ε₁ often grazes zero, so the plasmon can be many eV wide, and another zero could have counted. Its energy hasn't been tested against measurement.", "The remaining notes are on the crystal's structure and ground state.", "r²SCAN puts the magnetic metals Cr, Fe and Co too low in energy beside many of their compounds, so one that has been made can seem unstable, most of all where that element is among its competing phases.", "A non-collinear magnetic order, of which none was calculated, may be lower.", "r²SCAN can give a metal moments that are too large, or that the real one lacks, and can choose the wrong order."], "caution": "The crystal's structure or ground state is in some doubt; see the notes after the results.", "values": {"unscreened_plasma_energy_of_free_electrons_eV": 2.99, "polarisation_of_plasmon_and_onset": "along c", "lowest_plasmon_eV": 15.97, "interband_onset_eV": null, "reflectance_percent": {"450 nm": 44, "550 nm": 50, "633 nm": 51, "650 nm": 52}, "permittivity_at_633_nm": {"ε1": 0.94, "ε2": 16}, "interband_ε2": {"0.5 eV": 59, "0.75 eV": 56, "1 eV": 32, "1.25 eV": 28, "1.5 eV": 23, "2 eV": 15, "3 eV": 10, "5 eV": 14}, "colour_CIELAB": {"L*": 75, "a*": 0, "b*": 5, "C*": 5}, "sunlight_absorbed_by_an_opaque_piece_percent": 46, "daylight_through_a_10_nm_film_percent": 30, "width_of_hyperbolic_range_eV": null, "absorption_of_a_small_sphere_in_water_um2_per_um3": {"400 to 700 nm": 16, "700 to 1350 nm": 4.8}, "mean_interband_ε2_from_800_to_2500_nm": 39}, "structure": {"cell": {"a": 5.175, "c": 3.793}, "sites": [["Co", "3f", 0.5, 0, 0], ["In", "1a", 0, 0, 0], ["Ge", "2d", "1/3", "2/3", 0.5]], "relaxed_in": "r²SCAN", "starting_structure": "a calculated one, made by putting other elements into a structure from the Materials Project or the Crystallography Open Database and relaxing it with the learned potential PET-OMat"}, "ground_state": {"method": "r²SCAN", "program": "dft", "energy_above_hull_meV_per_atom": 12, "magnetic_order": "antiferromagnetic"}, "notes_on_the_results": {"notes": ["The free electrons' plasma energy is 2.99 eV (2.5 across c and 3.8 along c). The plasmon is given for light polarised along c, where the crystal conducts best. That polarisation's ε₁ first rises through zero at 0.34 eV, but with an ε₂ of 124 that is too damped to count as a plasmon. The lowest zero that is sharp, or has little loss, is the plasmon at 15.97 eV.", "Up to 8 eV, the mean ε₂ of the transitions between bands has local peaks of 66 at 0.6 eV and 15 at 4.8 eV. For light polarised along c, the ε₂ of the transitions between bands is already over 1 at 0.3 eV, the lowest energy that is looked at, so no onset is given. A clear window, in which it stays under 1 just above the plasmon, is looked for only where the plasmon lies under 5 eV.", "At 633 nm, by axis, ε is 5.7 + 15i across c and −8.6 + 16i along c. Depending on the polarisation, it reflects 45% across c and 63% along c, a contrast of 18 points.", "Between 0.5 and 5 eV, a small sphere of it in water absorbs with its most prominent peak at 3.32 eV, where its cross-section for each volume is 29 μm² per μm³ and ε is −0.89 + 6.6i for the polarisation that absorbs most. By 5 eV that cross-section has risen further, to 37. The sphere's plasmon needs ε₁ near −3.5 and a small ε₂.", "From 0.62 eV to 3.40 eV, ε₁ is negative for one polarisation and positive for another, and that is the widest of several such stretches. But to count as hyperbolic it has to be larger in size than ε₂ in both, and no such range is 0.05 eV wide. Within that stretch it comes nearest at 1.52 eV, where ε is 5.5 + 21i across c and −18 + 26i along c.", "The order of its spins splits polarisations that the structure makes alike, so its contrast between polarisations and any hyperbolic range may owe something to that order, and aren't given as values.", "The remaining notes are on the crystal's structure and ground state.", "In its magnetic order, a distortion strains the crystal by up to 1.0% and shifts atoms by up to 0.02 Å, which is averaged out in the structure that is given."]}, "run_times": {"this_property": ["r²SCAN single point with independent-particle optics (12 atoms, 480 k-points, 240-point k-mesh for the optics, 179 bands, k·p interpolation between the k-points, spin-polarised): 1.8 min on 16 vCPUs (AMD EPYC)."]}}